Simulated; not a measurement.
{"formula": "CsMnBr3", "space_group": "P6_3/mmc", "property": "the elastic constants, and the bulk, shear and Young's moduli", "method": {"name": "small strains, starting from the crystal as relaxed in PBE+U (U = 3.9 eV on Mn)", "program": "our DFT code", "run_in": "PBE+U", "as_run": ["Our DFT code strained the relaxed crystal, in PBE+U."], "in_general": "The cell is strained slightly along each independent direction, its atoms are relaxed, and the elastic constants are read from the stresses, in the ground state's own method and magnetic order. The moduli are Hill's means for a dense polycrystal at 0 K. They say how a perfect crystal gives at first, and nothing of when it yields or breaks. Our DFT code, VASP or ABINIT gives the forces and stresses, and our own scripts fit the constants to them. Outside our DFT code they also relax the atoms, and they correct VASP's stress for its cutoff."}, "notes": ["Our DFT code strained the relaxed crystal, in PBE+U."], "caution": "Some of these results are doubtful; see the notes after them.", "values": {"bulk_modulus_in_GPa": 11, "shear_modulus_in_GPa": 3, "Young's_modulus_in_GPa": 9}, "structure": {"cell": {"a": 7.852, "c": 6.665}, "sites": [["Cs", "2c", "1/3", "2/3", 0.25], ["Mn", "2a", 0, 0, 0], ["Br", "6h", 0.8409, 0.6818, 0.25]], "relaxed_in": "PBE+U (U = 3.9 eV on Mn)", "starting_structure": "a measured one from the Crystallography Open Database"}, "notes_on_the_results": {"notes": ["Elastic constants in GPa (atoms relaxed under strains of about 1%, x along a and y in the plane of a and b): C₁₁ = 19.1, C₁₂ = 6.9, C₁₃ = 3.9, C₃₃ = 33.1, C₄₄ = 0.8.", "A polycrystal, by Hill's mean: bulk modulus 11.0 GPa, shear modulus 3.5 GPa, Young's modulus 9.4 GPa, Poisson's ratio 0.36. The crystal is so anisotropic that the mean is only a rough guide, since Reuss's and Voigt's bounds put the shear modulus between 1.7 and 5.3 GPa."]}, "run_times": {"this_calculation": ["Our DFT code, PBE+U relaxation in a fixed cell for the elastic constants, 5 runs (10 atoms, 80 k-points, spin-polarised): from 7 s (3 steps) to 51 s (5 steps) on 16 vCPUs, summing to 92 s."]}}